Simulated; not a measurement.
{"formula": "TiFeGe", "space_group": "Pnma", "property": "plasma frequency and Fermi velocity", "method": {"name": "r²SCAN", "program": "The DFT code and BoltzTraP2 26.3.1", "known_error": "In our tests on 28 metals, its plasma frequencies missed the measured ones by 13% in the median and were mostly too high, most of all in the magnets Fe and FeSn, at 1.7 and 2.6 times the measured."}, "notes": ["BoltzTraP2 interpolated the bands from 3591 irreducible k-points. The sums over the Fermi surface are at 300 K, without spin–orbit coupling. The plasma frequency is Drude's, unscreened. All electrons are taken to have one mean free path λ, which isn't calculated. Correlations that make electrons heavier are left out.", "These are the figures of the magnetic order that is given, and can change much with that order.", "The remaining notes are on the crystal's structure and ground state.", "r²SCAN can give a metal moments that are too large, or that the real one lacks, and can choose the wrong order."], "caution": "The crystal's structure or ground state is in some doubt; see the notes after the results.", "values": {"plasma_frequency_eV": 1.73, "rms_fermi_velocity_1e5_m_per_s": 2.59, "resistivity_times_mean_free_path_1e-16_ohm_m2": 45.9, "lowest_plasma_frequency_eV": 1.7, "highest_plasma_frequency_eV": 1.77, "resistivity_times_mean_free_path_along_best_axis_1e-16_ohm_m2": 43.7, "resistivity_times_mean_free_path_along_worst_axis_1e-16_ohm_m2": 48.0, "spin_polarisation_of_current_percent": -26}, "structure": {"cell": {"a": 6.41, "b": 3.537, "c": 7.566}, "sites": [["Ti", "4c", -0.0481, 0.25, 0.1758], ["Fe", "4c", 0.3734, 0.25, 0.9419], ["Ge", "4c", 0.2549, 0.25, 0.6333]], "relaxed_in": "r²SCAN", "starting_structure": "a calculated one from the Alexandria database"}, "ground_state": {"method": "r²SCAN", "program": "dft", "energy_above_hull_meV_per_atom": 0, "magnetic_order": "ferromagnetic"}, "notes_on_the_results": {"notes": ["The plasma frequency is 1.77 eV along b, 1.72 along a and 1.70 along c, with a root mean square of 1.73.", "The resistivity times λ is 43.7 × 10⁻¹⁶ Ω m² along b, 46.0 along a and 48.0 along c, with a harmonic mean of 45.9.", "The mean plasma frequency is 1.05 eV for the majority spin and 1.37 eV for the minority spin, which add in squares. In these sums the two spins have 0.07 and 0.18 states per eV and atom, with root-mean-square velocities of 3.00 and 2.42 × 10⁵ m/s. With one relaxation time, the current's spin polarisation is 26%, in favour of the minority spin.", "The remaining notes are on the crystal's structure and ground state.", "The crystal's relaxation moved far from the starting structure."]}, "run_times": {"this_property": ["r²SCAN single point with band energies, 17 runs (12 atoms, 540 k-points, spin-polarised): from 24 s (bands at 84 k-points) to 52 s (bands at 525 k-points) on 16 vCPUs, summing to 10 min.", "BoltzTraP2, band interpolation and Boltzmann transport, 4 runs (12 atoms, 16 bands): from 5 s (216 irreducible k-points) to 16 s (1,400 irreducible k-points) on 4 vCPUs (AMD EPYC), summing to 33 s.", "BoltzTraP2, band interpolation and Boltzmann transport (12 atoms, 16 bands, 3,591 irreducible k-points): 58 s on 32 vCPUs (AMD EPYC).", "Together these used 3.3 vCPU-hours."]}}